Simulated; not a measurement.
{"formula": "Zn8TeSe7", "space_group": "F-43m", "property": "band gap", "method": {"name": "HSE06, without phonons or spin–orbit coupling, but for the values that name the coupling", "program": "dft", "known_error": "In our tests on 150 semiconductors to which it gave 1 to 4 eV, HSE06 missed the measured gap by 0.3 eV on average, and was up to about 1 eV too narrow in ionic ones."}, "notes": ["Whether the gap is direct is left open, since the calculated cell is nearly 8 copies of a smaller one, whose bands it folds together.", "The change that spin–orbit coupling makes to the gap is from HSE06 made self-consistent with it.", "In our tests on 16 gaps under 4 eV, HSE06 with the coupling was 0.2 eV narrower than measured on average, and it can be 1 eV narrower in an ionic crystal."], "structure": {"cell": {"a": 11.449}, "sites": [["Zn", "16e", 0.1299, 0.1299, 0.1299], ["Zn", "16e", 0.6247, 0.6247, 0.6247], ["Te", "4a", 0, 0, 0], ["Se", "4b", 0.5, 0.5, 0.5], ["Se", "24g", 0.5005, 0.25, 0.25]], "relaxed_in": "r²SCAN", "starting_structure": "an ordered model of a disordered alloy, made by putting other elements into a structure from the Materials Project or the Crystallography Open Database and relaxing it with the learned potential PET-OMat"}, "values": {"band_gap_eV": 2.13, "gap_type": null, "least_direct_gap_eV": null, "band_gap_with_spin_orbit_eV": 1.94}, "ground_state": {"method": "r²SCAN", "program": "dft", "energy_above_hull_meV_per_atom": 13, "band_gap_eV": 1.6, "band_gap_with_spin_orbit_eV": 1.44, "magnetic_order": "none"}, "run_times": {"this_property": ["HSE06 single point with band energies (16 atoms, 3×3×3 k-mesh, bands at 1 k-point): 39 s on 16 vCPUs (AMD EPYC).", "HSE06 single point (16 atoms, 2×2×2 k-mesh): 10 s on 16 vCPUs (AMD EPYC).", "HSE06+SOC single point (16 atoms, 2×2×2 k-mesh): 49 s on 16 vCPUs (AMD EPYC).", "Together these used 26 vCPU-minutes."]}}